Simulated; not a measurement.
{"formula": "Zr3CoC", "space_group": "Cmcm", "property": "magnetic ordering temperature, exchange couplings and magnons", "method": {"name": "r²SCAN linear response, with a classical Monte Carlo", "program": "The DFT code and UppASD 6.0.2"}, "notes": ["The spins are turned slightly, with all the electrons free to relax, and the energy is mapped on E = −Σ J e·e over pairs of unit vectors, so a positive J favours parallel spins.", "The model leaves out anisotropy, which can hold a collinear order against a small gain.", "The Curie–Weiss temperature is much rougher than an ordering temperature, and can have the wrong sign where couplings compete.", "A coupling's neighbours are the number of such pairs that an atom of its first site has, on average.", "An element's sites are numbered as they come in the structure.", "The remaining notes are on the crystal's structure and ground state.", "r²SCAN puts the magnetic metals Cr, Fe and Co too low in energy beside many of their compounds, so one that has been made can seem unstable, most of all where that element is among its competing phases.", "r²SCAN can give a metal moments that are too large, or that the real one lacks, and can choose the wrong order."], "caution": "Some of these results are doubtful; see the notes after them.", "structure": {"cell": {"a": 3.319, "b": 11.338, "c": 8.896}, "sites": [["Zr", "4c", 0, 0.0677, 0.25], ["Zr", "8f", 0, 0.3681, 0.0647], ["Co", "4c", 0, 0.7491, 0.25], ["C", "4a", 0, 0, 0]], "relaxed_in": "r²SCAN", "starting_structure": "a calculated one from the Open Quantum Materials Database"}, "values": {"neel_temperature_K": null, "mean_field_temperature_K": null, "curie_weiss_temperature_K": 199, "model_keeps_the_order": false, "magnon_bandwidth_meV": null, "mean_spins_with_what_they_induce_μB": {"Co": 0.81}, "chief_couplings": [{"pair": "Co–Co", "distance_Å": 3.32, "neighbours": 2, "spins": "parallel", "J_meV": 13.6}, {"pair": "Co–Co", "distance_Å": 5.91, "neighbours": 4, "spins": "opposed", "J_meV": -0.8}, {"pair": "Co–Co", "distance_Å": 6.64, "neighbours": 2, "spins": "parallel", "J_meV": 11.0}, {"pair": "Co–Co", "distance_Å": 6.68, "neighbours": 4, "spins": "parallel", "J_meV": 0.9}, {"pair": "Co–Co", "distance_Å": 7.92, "neighbours": 4, "spins": "opposed", "J_meV": 1.5}, {"pair": "Co–Co", "distance_Å": 7.95, "neighbours": 4, "spins": "opposed", "J_meV": -1.4}, {"pair": "Co–Co", "distance_Å": 9.96, "neighbours": 2, "spins": "parallel", "J_meV": 3.0}]}, "ground_state": {"method": "r²SCAN", "program": "dft", "energy_above_hull_meV_per_atom": 70, "magnetic_order": "antiferromagnetic", "kind_of_order_is_decided_in_this_method": false}, "notes_on_the_results": {"notes": ["In this calculation it is a metal. The moments on Zr1 (0.12 μB) and Zr2 (0.22 μB) count as induced, and not as spins. Induced moments are by Hirshfeld's partitioning.", "All of one atom's couplings add up to: Co +59.1 meV. In such a sum each counts as positive where it favours this order. The model fades them out between 12 and 24 Å, and each sum is of the faded ones, though the chief couplings are given whole. In the model, parallel spins lie 3.9 meV per spin above this order, with the structure held.", "Cooled in UppASD, the model ends in a spiral or canted state, 7.6 meV per spin below this order. That gain is 20.4% of the cooled state's energy. In that state the Co–Co pairs at 7.92 Å that are opposed in this order have a mean cosine of +0.98, and the Co–Co pairs at 9.79 Å that are opposed in this order have a mean cosine of +0.98.", "In a classical Monte Carlo (UppASD) the cooled state orders at 207 K, against 287 K in mean field. Since that state isn't the collinear order that was calculated, neither of its temperatures is given as a value. Couplings from small turns may not hold so far from the calculated order, so they suggest only that turning some spins would lower it. Moments this small change their size as they turn, which the model leaves out, so the temperatures may be wrong by a factor of two or more.", "The response is on a k-mesh of 324 points, with a smearing of 0.1 eV.", "A metal's distant couplings converge slowly. In our test on 142 metals of up to 16 atoms, by the force theorem, a k-mesh 1.5 times as fine, with the couplings faded out by 36 Å, changed the mean-field temperature by a median 1%. It changed those stiffnesses and magnon speeds that we would give as values by a median 3%, and one in ten by over 14%, and it reversed the order's stability against small turns in 9 of the metals.", "The remaining notes are on the crystal's structure and ground state.", "The magnetic order is undecided, since the lowest states are too close to rank with confidence."]}, "run_times": {"this_property": ["r²SCAN single point (20 atoms, 48 k-points, spin-polarised, light settings): 22 s on 4 vCPUs (AMD EPYC).", "r²SCAN single point with exchange couplings (20 atoms, 324 k-points, spin-polarised): 48 min on 16 vCPUs (Intel Xeon).", "UppASD, classical Heisenberg Monte Carlo temperature scan with the model's ground state (4 spins and 1,364 couplings per cell, supercells of some thousands of spins): 8.1 min on 2 vCPUs (AMD EPYC).", "Together these used 13 vCPU-hours."]}}